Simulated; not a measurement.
{"formula": "Sr3MgRh3", "space_group": "Cmcm", "property": "relaxed structure and formation energy", "method": {"name": "r²SCAN", "program": "dft", "known_error": "On alloys and other crystals with few anions or none in our tests, it missed measured formation enthalpies by 0.05 eV per atom and volumes by 1.5% on average. Its competing phases and elements may have used any of our builds. Put on one zero, their energies agreed within 0.13 meV per atom in nine of ten, but about one magnetic run in fifty ended in another state."}, "notes": ["The hull is built from a list of measured and predicted phases of these elements, in the same method. Most of those were relaxed by a learned potential and then loosely by DFT, which in a few left the potential's cell as it was.", "In our tests the cohesive energies of 22 transition metals missed by 0.4 eV per atom on average, and a compound carries its elements' errors in proportion.", "The states at the Fermi level are averaged over about 0.1 eV.", "A label such as Sr1 counts that element's sites, in the structure's order.", "The formation energy is relative to fcc Sr (ferromagnetic in r²SCAN, unlike the real metal; the moments lower that metal by about 8 meV per Sr atom), hcp Mg and fcc Rh.", "Our list of phases has no other structure of this formula, so none was compared."], "values": {"formation_energy_eV_per_atom": -0.307, "energy_above_hull_meV_per_atom": 0, "cohesive_energy_eV_per_atom": 3.65, "band_gap_eV": 0.0, "states_at_fermi_level_per_eV_per_atom": 0.39, "unenhanced_sommerfeld_coefficient_mJ_per_K2_per_mol_of_atoms": 0.91, "density_g_per_cm3": 5.73, "volume_Å3_per_atom": 24.66, "magnetic_order": "none", "dimensions_of_bonding": 3, "is_polar": false, "nearest_neighbours_Å": {"Rh–Rh": 2.61, "Mg–Rh": 2.66, "Sr–Rh": 3.04}, "neighbours": {"Sr1": "7 Rh (2 at 3.04, 4 at 3.25 and 1 at 3.48 Å), 2 Mg at 3.51 Å and 6 Sr (2 at 3.70 and 4 at 3.84 Å)", "Sr2": "6 Rh at 3.15 to 3.25 Å, 3 Mg (1 at 3.50 and 2 at 3.61 Å) and 6 Sr (1 at 3.70, 4 at 3.84 and 1 at 3.97 Å)", "Mg": "4 Rh at 2.66 Å and 8 Sr (2 at 3.50, 2 at 3.51 and 4 at 3.61 Å) [icosahedron]", "Rh1": "2 Rh at 2.61 Å (119° apart) and 7 Sr (2 at 3.04, 4 at 3.15 and 1 at 3.48 Å)", "Rh2": "2 Rh at 2.61 and 2.96 Å, 2 Mg at 2.66 Å and 6 Sr (1 at 3.21, 1 at 3.22 and 4 at 3.25 Å)"}, "lowest_mixture_of_other_formulas": [{"formula": "Sr5Rh2", "space_group": "C2/c", "share_of_atoms": 0.5, "formation_energy_eV_per_atom": -0.195, "structure_is_from": "Alexandria"}, {"formula": "MgRh", "space_group": "Pm-3m", "share_of_atoms": 0.286, "formation_energy_eV_per_atom": -0.467, "structure_is_from": "the Materials Project"}, {"formula": "SrRh2", "space_group": "Fd-3m", "share_of_atoms": 0.214, "formation_energy_eV_per_atom": -0.278, "structure_is_from": "the Materials Project"}], "energy_above_that_mixture_meV_per_atom": -17}, "structure": {"cell": {"a": 4.423, "b": 11.119, "c": 14.041}, "sites": [["Sr", "4c", 0, 0.0021, 0.25], ["Sr", "8f", 0, 0.2831, 0.1085], ["Mg", "4a", 0, 0, 0], ["Rh", "4c", 0, 0.6892, 0.25], ["Rh", "8f", 0, 0.4293, 0.5895]], "relaxed_in": "r²SCAN", "before_relaxation": {"source": "a calculated one from the Alexandria database", "space_group": "Cmcm", "cell": {"a": 4.442, "b": 11.168, "c": 14.143}, "sites": [["Sr", "4c", 0, 0.0029, 0.25], ["Sr", "8f", 0, 0.2841, 0.1081], ["Mg", "4a", 0, 0, 0], ["Rh", "4c", 0, 0.695, 0.25], ["Rh", "8f", 0, 0.4284, 0.5893]]}}, "notes_on_the_results": {"notes": ["DFT reaches this structure both by itself and after a learned potential has taken the relaxation's first steps. No distortion of lower symmetry was looked for, except any that an order of spins or orbitals brings, so the crystal may be unstable against one.", "The relaxed crystal is itself among the listed phases, one from Alexandria.", "No lower state came from starting with parallel or opposed spins. The first, coarse run had moments, which died in the relaxation."]}, "run_times": {"relaxation_and_ground_state": ["The learned potential PET-MAD, first guess at the structure, which DFT may not use (14 atoms): 12 s on 4 vCPUs (Intel Xeon).", "r²SCAN single point, 3 runs (14 atoms): from 16 s (96 k-points, light settings) to 23 s (24 k-points, spin-polarised) on 4 vCPUs (AMD EPYC), summing to 60 s.", "r²SCAN single point, 9 runs: from 10 s (14 atoms, 96 k-points, spin-polarised, light settings) to 23 s (28 atoms, 48 k-points, spin-polarised, light settings) on 16 vCPUs (AMD EPYC), summing to 2.2 min.", "r²SCAN relaxation, 2 runs (14 atoms, 128 k-points, spin-polarised, 6 steps): 31 to 34 s each on 16 vCPUs (AMD EPYC).", "r²SCAN relaxation (14 atoms, 40 k-points, 4 steps): 24 s on 4 vCPUs (AMD EPYC).", "r²SCAN single point with band energies (14 atoms, 180 k-points, bands at 150 k-points): 21 s on 16 vCPUs (AMD EPYC).", "Together these used 64 vCPU-minutes."]}}